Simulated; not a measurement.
{"material": "amorphous Zr₅₇Mg₂₉La₁₄ oxide", "nominal_atomic_percent": {"La": 5.3, "Mg": 10.98, "O": 62.12, "Zr": 21.59}, "how_its_cells_were_made": "The learned potential PET-MAD-S 1.6 cooled 6 melts of about 100 atoms (starting temperature 3600 to 4200 K) at 80 to 93 K/ps, with its pressure corrected to DFT's, to 45% of their starting temperature, and then to 300 K in a few ps. VASP, in r²SCAN+rVV10 without spin, then relaxed each glass's atoms and volume at 0 K. Springs kept the hot anions from pairing. So fast a quench leaves more disorder than a real glass has, and the composition may really crystallise or unmix.", "cell": "Number 3 of 6. One cell's values scatter about the glass's.", "atoms_in_the_cell": {"La": 6, "Mg": 11, "O": 62, "Zr": 21}, "structure": {"method": "A learned potential's quench, last relaxed in r²SCAN+rVV10 by our DFT code.", "cubic_cell_side_angstrom": 10.897, "positions_angstrom": {"La": [[9.78, 10.2, 4.32], [1.07, 3.02, 9.78], [3.97, 8.56, 8.3], [4.25, 5.31, 10.79], [6.0, 8.76, 0.67], [10.63, 5.61, 4.65]], "Mg": [[8.25, 7.16, 4.13], [8.05, 2.1, 4.05], [0.46, 9.02, 7.76], [5.23, 6.78, 5.9], [9.82, 6.17, 7.65], [0.14, 7.78, 2.2], [5.03, 3.9, 7.78], [6.51, 3.12, 1.34], [2.05, 8.01, 5.55], [7.31, 4.71, 5.85], [2.96, 8.7, 2.13]], "O": [[10.34, 10.49, 9.08], [8.39, 3.93, 0.49], [7.77, 9.83, 10.4], [6.14, 8.09, 7.31], [4.93, 2.81, 6.09], [6.33, 2.39, 8.35], [8.7, 6.11, 5.88], [4.75, 0.22, 8.0], [7.69, 8.8, 5.01], [0.63, 7.16, 6.71], [9.89, 9.76, 6.6], [4.35, 10.13, 2.68], [0.41, 5.34, 8.96], [2.59, 6.85, 9.25], [10.05, 6.76, 0.7], [9.31, 1.21, 2.66], [3.35, 6.88, 6.54], [2.61, 3.82, 4.49], [9.97, 9.52, 0.97], [1.97, 2.58, 1.35], [9.52, 2.45, 8.88], [1.18, 6.14, 2.87], [2.39, 9.74, 6.49], [0.79, 4.3, 6.42], [7.2, 1.65, 10.86], [3.2, 4.27, 8.45], [1.07, 0.63, 3.94], [10.04, 7.96, 3.81], [1.52, 8.29, 0.82], [4.98, 10.78, 5.29], [4.24, 7.31, 1.53], [2.68, 1.38, 5.88], [7.63, 2.8, 5.86], [7.73, 0.16, 7.56], [5.99, 5.45, 7.12], [1.89, 4.93, 0.42], [4.0, 4.69, 2.5], [7.26, 10.31, 2.18], [5.22, 7.94, 4.28], [7.12, 7.36, 2.46], [2.08, 9.97, 9.07], [6.25, 5.14, 1.43], [5.69, 5.2, 4.59], [6.33, 2.67, 3.21], [0.34, 3.28, 3.45], [10.15, 1.53, 5.69], [8.44, 5.1, 8.56], [0.93, 1.67, 7.75], [2.15, 8.96, 3.88], [8.62, 7.77, 8.3], [1.91, 10.87, 1.36], [4.7, 10.64, 0.03], [0.11, 8.14, 9.5], [7.64, 7.05, 10.67], [3.69, 1.6, 3.35], [7.44, 0.37, 4.82], [3.13, 1.69, 9.51], [10.64, 1.11, 0.34], [6.07, 4.63, 9.57], [8.78, 5.36, 3.22], [4.76, 2.5, 0.52], [5.25, 7.3, 9.73]], "Zr": [[3.66, 1.02, 1.46], [4.64, 3.34, 4.18], [9.78, 0.91, 7.63], [6.16, 9.84, 3.93], [2.02, 5.62, 7.58], [0.79, 10.09, 10.69], [7.88, 3.43, 9.48], [3.02, 10.72, 4.5], [1.02, 6.59, 10.53], [8.53, 0.34, 0.84], [5.24, 1.28, 9.75], [5.36, 6.33, 2.92], [1.07, 2.5, 5.47], [6.34, 1.32, 6.4], [0.45, 1.55, 2.25], [7.9, 9.13, 6.96], [8.24, 5.74, 1.36], [2.7, 0.61, 7.78], [9.14, 8.33, 10.29], [6.82, 6.45, 8.68], [2.02, 4.37, 2.54]]}}, "density": {"method": "The volume that VASP's r²SCAN+rVV10 gave after the learned potential's quench.", "known_error": "It was 4% from the measured density (root mean square) in 45 oxide glasses and dense films.", "g_per_cm3": 5.14}, "thermal_conductivity": {"method": "Calculated by the harmonic theory of Allen and Feldman, in r²SCAN+rVV10 without spin, by our plane-wave PAW DFT code. That relaxed the cell's atoms again at its volume, to 0.003 eV/Å, and found its force constants by perturbation theory, at 500 eV and Γ. They were interpolated to 4×4×4 wavevectors, with the long-ranged forces of the Born charges. A mode's diffusivity sums its couplings to the others by the heat flux, and we gave that sum's delta function a Gaussian's standard deviation of 1.1 meV, which is four spacings of the lower half of the modes. The modes have Bose–Einstein statistics, and the structure is frozen at every temperature. Anharmonicity, the long free paths of sound waves, any electrons' heat and a film's interfaces are left out.", "known_error": "It usually reads low, and it failed its check on films. For about 55 bulk oxide glasses at room temperature, it gave a median 0.8 of the measured value, and 0.65 to 1.1 for eight in ten. About a quarter of those were measured as diffusivities, which we multiplied by our own heat capacities. For 19 oxide and nitride films the median was 0.8 too, but that range was 0.5 to 1.6, and it predicted the changes between one laboratory's films no better than assuming none. In–Zn and In–Ga–Zn oxides read 0.45 to 0.75, and no oxide of Hf or Zr could be checked. Other temperatures are nearly unchecked, and the cold values can be much lower still, as Si₃N₄'s was at 100 K.", "at_300_k_w_per_m_k": 0.941, "along_x_y_and_z_at_300_k_w_per_m_k": [0.93, 0.914, 0.978], "by_temperature_w_per_m_k": {"100 K": 0.442, "150 K": 0.639, "200 K": 0.779, "250 K": 0.875, "300 K": 0.941, "400 K": 1.02, "500 K": 1.06, "600 K": 1.09}}, "dielectric_response": {"method": "Perturbation theory in r²SCAN+rVV10 by our DFT code, on a shifted 2×2×2 mesh, with the ions' part from the harmonic modes at Γ. One soft mode can dominate that part in a cell.", "known_error": "These weren't themselves checked against measurements. In 356 oxide cells both constants were a median 2% above those of a method in VASP, whose static constant erred by about 25% against measured oxides. That one was 1.6 to 1.8 times too high for five of nine films with much La or Zr, and only 0.4 to 0.6 of the four highest measured constants, those of Nb₂O₅, SrTa₂O₆, LaLuO₃ and a bismuth borate.", "electronic_dielectric_constant": 4.18, "static_dielectric_constant": 19.5, "mean_born_charges_e": {"La": 4.16, "Mg": 2.12, "O": -2.44, "Zr": 4.92}}, "run_times": ["r²SCAN+rVV10 relaxation, perturbation theory with a field and Allen–Feldman sums in our DFT code (100 atoms): 553 s on 16 vCPUs (AMD EPYC)."]}